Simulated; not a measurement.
{"formula": "Ag3NbTe2S2", "space_group": "Cmm2", "property": "refractive index and optical absorption", "method": {"name": "r²SCAN+rVV10 by independent particles, moved to HSE06's gap, without excitons, local fields, phonons or spin–orbit coupling", "program": "dft", "known_error": "In our tests on 54 crystals with direct gaps over 1.2 eV, it missed the refractive index measured below the gap by 3% on average, while Abbe numbers were about a quarter too high, and absorption near the edge was often only half the measured."}, "notes": ["If p, d or f levels of Te form a band edge, spin–orbit coupling mixes them, which can brighten a weak or forbidden transition, though not one that parity forbids, and can shrink the spread between polarisations.", "The onsets share the error of HSE06's gap. In our tests on nine compounds of Cu with an early transition metal, HSE06 was usually too wide, by 0.3 eV on average, and in two such oxides of Ag it was within 0.25.", "Coordinates of k are in the reciprocal axes of the conventional cell.", "The remaining notes are on the crystal's structure and ground state.", "r²SCAN+rVV10 puts Cu's and Ag's filled d levels too high, so such a compound's gap is typically 0.6 to 1.1 eV too narrow, and can close."], "caution": "Some of these results are doubtful; see the notes after them.", "structure": {"cell": {"a": 8.4, "b": 9.036, "c": 6.126}, "sites": [["Ag", "2a", 0, 0, 0], ["Ag", "4c", 0.25, 0.25, 0.4954], ["Nb", "2a", 0, 0, 0.4981], ["Te", "4d", 0.267, 0, 0.7504], ["S", "4e", 0, 0.2091, 0.2779]], "relaxed_in": "r²SCAN+rVV10", "starting_structure": "a calculated one from the Open Quantum Materials Database"}, "values": {"refractive_index_at_long_wavelengths": 2.64, "electronic_permittivity": 6.95, "refractive_index_at_589_nm": 3.07, "refractive_index_at_589_nm_by_polarisation": {"along a": 3.34, "along b": 2.91, "along c": 2.95}, "birefringence_at_long_wavelengths": 0.158, "birefringence_at_589_nm": 0.424, "abbe_number": null, "onset_of_direct_absorption_at_1_per_μm_eV": 2.2, "onset_above_band_gap_eV": 0.46, "onset_of_direct_absorption_at_10_per_μm_eV": 2.58, "direct_absorption_at_589_nm_per_μm": 0, "efficiency_of_an_ideal_solar_cell_0.5_μm_thick_by_direct_absorption_percent": 13.6}, "ground_state": {"method": "r²SCAN+rVV10", "program": "dft", "energy_above_hull_meV_per_atom": 137, "magnetic_order": "none"}, "notes_on_the_results": {"notes": ["Every transition is moved up by 0.52 eV, which makes the least direct gap 2.20 eV, as in HSE06. The band gap in HSE06 is 1.74 eV, and without phonons nothing is absorbed between the two.", "The transition across r²SCAN+rVV10's least direct gap, at the zone-boundary point k = (0, 1, 0.5), is weak: its Kane energy 2|p|²/m is 0.95 eV, as a mean over polarisations (2.8 along a, 0.00 along b and 0.00 along c). The first transition at that point whose mean Kane energy is 1 eV or more lies 1.07 eV higher.", "Some polarisation reaches 1 per μm at 2.20 eV, and at 2.42 eV all of them do, a spread of 0.23 eV. By axis, it is first reached at 2.20 eV along a, 2.38 eV along b and 2.42 eV along c.", "Up to 9 eV, the mean ε₂, smoothed by 0.1 eV, has peaks of 7.7 at 3.5 eV, 10 at 4.4 eV and 6.3 at 7.7 eV.", "The mean index rises by 0.5509 from 656 to 486 nm, for an Abbe number of 3.8, which doesn't count, since the crystal absorbs at or near those wavelengths.", "Sunlight (AM1.5G) offers 21.5 mA/cm² above the band gap of 1.74 eV, of which a film 500 nm thick on a mirror, with no reflection at its front, absorbs 10.4 by direct transitions. With only the radiative loss of a perfect absorber with that gap, a film's efficiency would be 13.6%. With so indirect a gap a real film also absorbs with a phonon's help, as silicon does, and could be far more efficient.", "Spin–orbit coupling, which is left out, narrows the least direct gap by 0.09 eV, and may move the onsets by as much."]}, "run_times": {"this_property": ["HSE06 single point with band energies (8 atoms, 105 k-points, bands at 7 k-points): 33 s on 16 vCPUs (AMD EPYC).", "r²SCAN+rVV10 single point with independent-particle optics (8 atoms, 105 k-points, 104 bands, k·p interpolation between the k-points): 60 s on 4 vCPUs (AMD EPYC).", "r²SCAN+rVV10 single point with independent-particle optics (8 atoms, 105 k-points, 1 k-point for the optics, 21 empty bands): 34 s on 4 vCPUs (AMD EPYC).", "Together these used 15 vCPU-minutes."]}}